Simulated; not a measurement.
{"formula": "RbAuH4", "space_group": "C2/c", "property": "relaxed structure and formation energy", "method": {"name": "r²SCAN", "program": "our DFT code", "known_error": "On compounds other than oxides and halides in our tests, it missed measured formation enthalpies by 0.06 eV per atom and volumes by 1.6% on average. Its competing phases and elements may have used any of our builds. Put on one zero, their energies agreed within 0.13 meV per atom in nine of ten, but about one magnetic run in fifty ended in another state."}, "notes": ["A learned potential took the relaxation's first steps, and DFT finished it. No distortion of lower symmetry was looked for, except any that an order of spins or orbitals brings, so the crystal may be unstable against one.", "The values with spin–orbit coupling rest on a further run, with no atom moved. All the others leave it out. In our tests on six compounds, our DFT code and VASP differed by 0.01 eV per atom on average in the coupling's effect on the formation energy.", "The hull is built from a list of measured and predicted phases of these elements, in the same method. Most of those were relaxed by a learned potential and then loosely by DFT, which in a few left the potential's cell as it was.", "In our tests the cohesive energies of 22 transition metals missed by 0.4 eV per atom on average, and a compound carries its elements' errors in proportion.", "The formation energy leaves out zero-point energy, which matters with so much hydrogen.", "A label such as H1 counts that element's sites, in the structure's order.", "The formation energy is relative to bcc Rb, fcc Au and H₂ molecules.", "Our list of phases has no other structure of this formula, so none was compared.", "The gap in r²SCAN is typically 20 to 30% too narrow, by our tests."], "values": {"formation_energy_eV_per_atom": -0.172, "energy_above_hull_meV_per_atom": 35, "cohesive_energy_eV_per_atom": 2.42, "band_gap_eV": 3.94, "gap_is_direct": false, "least_direct_gap_eV": 4.34, "density_g_per_cm3": 4.6, "volume_Å3_per_atom": 17.23, "magnetic_order": "none", "formation_energy_with_spin_orbit_eV_per_atom": -0.189, "band_gap_with_spin_orbit_eV": 3.9, "least_direct_gap_with_spin_orbit_eV": 4.24, "dimensions_of_bonding": 3, "is_polar": false, "nearest_neighbours_Å": {"Au–H": 1.63, "Rb–H": 2.96}, "neighbours": {"Rb": "12 H at 2.96 to 3.24 Å", "Au": "4 H at 1.63 Å [AuH₄ square]", "H1": "1 Au at 1.63 Å and 3 Rb (1 at 2.96, 1 at 3.00 and 1 at 3.08 Å)", "H2": "1 Au at 1.63 Å and 3 Rb (1 at 3.05, 1 at 3.11 and 1 at 3.24 Å)"}, "shortest_distances_of_other_pairs_Å": {"Rb–Au": 3.66}, "lowest_mixture_of_other_formulas": [{"formula": "RbAuH2", "space_group": "I4/mcm", "share_of_atoms": 0.667, "formation_energy_eV_per_atom": -0.31, "structure_is_from": "our own calculations"}, {"formula": "H2", "share_of_atoms": 0.333}], "energy_above_that_mixture_meV_per_atom": 35}, "structure": {"cell": {"a": 10.092, "b": 5.33, "c": 8.109, "beta": 108.58}, "sites": [["Rb", "4e", 0, 0.2167, 0.25], ["Au", "4c", 0.25, 0.25, 0], ["H", "8f", 0.0819, 0.2962, 0.929], ["H", "8f", 0.2247, -0.0006, 0.1016]], "relaxed_in": "r²SCAN", "before_relaxation": {"source": "a calculated one, made by putting other elements into a structure from the Materials Project or the Crystallography Open Database and relaxing it with the learned potential PET-OMat", "space_group": "C2/c", "cell": {"a": 10.021, "b": 5.371, "c": 8.677, "beta": 108.18}, "sites": [["Rb", "4e", 0, 0.2212, 0.25], ["Au", "4c", 0.25, 0.25, 0], ["H", "8f", 0.0794, 0.2885, 0.9302], ["H", "8f", 0.2249, 0.0092, 0.1041]]}}, "notes_on_the_results": {"notes": ["No moments survive from a start with parallel spins.", "The band gap is indirect, from Γ to a point near k = (0.51, 0.35, −0.11). The least direct gap lies at a point near k = (0.29, 0.31, −0.14). Here k is in the reciprocal axes of the conventional cell."]}, "run_times": {"relaxation_and_ground_state": ["The learned potential PET-MAD, first guess at the structure, which DFT may not use (12 atoms): 13 s on 4 vCPUs (AMD EPYC).", "Our DFT code, r²SCAN single point, 3 runs (12 atoms): from 8 s (30 k-points) to 17 s (64 k-points, spin-polarised) on 4 vCPUs (Intel Xeon), summing to 40 s.", "Our DFT code, r²SCAN relaxation (12 atoms, 64 k-points, 6 steps): 8 s on 16 vCPUs (Intel Xeon).", "Our DFT code, r²SCAN single point with band energies (12 atoms, 64 k-points, bands at 74 k-points): 5 s on 16 vCPUs (Intel Xeon).", "Our DFT code, r²SCAN single point with band energies, 2 runs (12 atoms, 64 k-points): 10 s (bands at 45 k-points) and 13 s (bands at 42 k-points) on 4 vCPUs (Intel Xeon).", "Our DFT code, r²SCAN+SOC single point with band energies (12 atoms, 30 k-points, bands at 13 k-points): 7 s on 16 vCPUs (Intel Xeon).", "Together these used 10 vCPU-minutes."]}}